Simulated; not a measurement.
{"formula": "Ca2Si", "space_group": "Pnma", "property": "relaxed structure and formation energy", "method": {"name": "r²SCAN", "program": "dft", "known_error": "On alloys and other crystals with few anions or none in our tests, it missed measured formation enthalpies by 0.05 eV per atom and volumes by 1.5% on average."}, "notes": ["A learned potential took the relaxation's first steps, and DFT finished it. No distortion of lower symmetry was looked for, except any that an order of spins or orbitals brings, so the crystal may be unstable against one.", "The hull is built from a list of measured and predicted phases of these elements, in the same method. Most of those were relaxed by a learned potential and then loosely by DFT, which in a few left the potential's cell as it was.", "A label such as Ca1 counts that element's sites, in the structure's order.", "The formation energy is relative to fcc Ca and diamond Si."], "caution": "Some of these results are doubtful; see the notes after them.", "structure": {"cell": {"a": 7.617, "b": 4.815, "c": 9.011}, "sites": [["Ca", "4c", 0.0192, 0.25, 0.1776], ["Ca", "4c", 0.1538, 0.25, 0.575], ["Si", "4c", 0.2533, 0.25, 0.8957]], "relaxed_in": "r²SCAN", "before_relaxation": {"source": "a calculated one from the Materials Project", "space_group": "Pnma", "cell": {"a": 7.605, "b": 4.832, "c": 9.022}, "sites": [["Ca", "4c", 0.0191, 0.25, 0.1786], ["Ca", "4c", 0.1543, 0.25, 0.5751], ["Si", "4c", 0.2531, 0.25, 0.896]]}}, "values": {"formation_energy_eV_per_atom": -0.545, "energy_above_hull_meV_per_atom": 0, "cohesive_energy_eV_per_atom": 3.49, "band_gap_eV": 0.53, "gap_is_direct": true, "least_direct_gap_eV": 0.53, "density_g_per_cm3": 2.18, "volume_Å3_per_atom": 27.54, "magnetic_order": "none", "dimensions_of_bonding": 3, "is_polar": false, "nearest_neighbours_Å": {"Ca–Si": 2.98}, "neighbours": {"Ca1": "5 Si (1 at 3.10, 2 at 3.25 and 2 at 3.56 Å) and 6 Ca at 3.54 to 3.72 Å", "Ca2": "4 Si (2 at 2.98, 1 at 2.99 and 1 at 3.06 Å) and 8 Ca at 3.54 to 3.72 Å", "Si": "9 Ca at 2.98 to 3.56 Å"}, "lowest_mixture_of_other_formulas": [{"formula": "Ca5Si3", "space_group": "I4/mcm", "share_of_atoms": 0.889, "formation_energy_eV_per_atom": -0.564, "structure_is_from": "the Materials Project"}, {"formula": "Ca", "share_of_atoms": 0.111}], "energy_above_that_mixture_meV_per_atom": -43}, "measured": ["The measured optical gap is 0.88 eV, for direct transitions, at an unstated temperature, by optical absorption, on a nanocrystalline film, taken here to be of the form with space group Pnma (Galkin et al., Semiconductors, 2022).", "Measured: band gap 0.9 eV (298 K, from conductivity slope or optical absorption edge, not stated which).", "Measured: band gap 0.9 eV (298 K).", "Measured: density 2.12 g/cm³ (X-ray).", "Measured: density 2.12 g/cm³ (X-ray density).", "Measured: formation enthalpy -168 kJ/mol (powder, 298 K, Knudsen effusion mass spectrometry and microbalance)."], "notes_on_the_results": {"notes": ["With a gap as narrow as this crystal's, r²SCAN can put the wrong valley lowest, as it does in Ge.", "Another structure of this formula, one from the Materials Project in space group Fm-3m, is level with the crystal, and its volume is about 12% larger.", "The relaxed crystal is itself among the listed phases, one from the Materials Project, and the Materials Project or the COD lists a sample in its space group.", "No moments survive from a start with parallel spins.", "The band gap is direct, at Γ.", "At its size, the gap in r²SCAN is typically 20 to 40% too narrow, by our tests, and can be under half the real one."]}, "run_times": {"relaxation_and_ground_state": ["r²SCAN single point, 2 runs (12 atoms): 16 s (120 k-points) and 29 s (45 k-points, spin-polarised) on 4 vCPUs (Intel Xeon).", "r²SCAN relaxation (12 atoms, 60 k-points, 5 steps): 9 s on 16 vCPUs (AMD EPYC).", "r²SCAN single point with band energies (12 atoms, 72 k-points, bands at 87 k-points): 5 s on 16 vCPUs (AMD EPYC).", "r²SCAN single point with band energies (12 atoms, 72 k-points, bands at 4 k-points): 14 s on 4 vCPUs (Intel Xeon).", "Together these used 7.7 vCPU-minutes."]}}